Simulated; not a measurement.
{"formula": "La3RhGa", "space_group": "C2/m", "property": "Bader charges", "method": {"name": "r²SCAN, with Bader's analysis of the density", "program": "our DFT code", "known_error": "In our tests on over 100 crystals, our DFT code's and VASP's mean charges of an element differed by 0.01 e in the median, and by about 0.3 e at most, in perchlorates, where our DFT code's match a calculation with all the electrons."}, "notes": ["Sites are numbered by element in the order of the structure's list, and are given only where an element's atoms differ by 0.05 e or more.", "A Bader charge is not an oxidation state: in a salt it's usually smaller, and in an alloy it also counts how the atoms share the space.", "Our own script averages the atoms' charges, and gives any maximum of the density on a bond between two like atoms of a non-metal or metalloid to those atoms.", "Electrons between the atoms, as in an electride, count as an atom's unless the density has a maximum there."], "caution": "The crystal's structure or ground state is in some doubt; see the notes after the results.", "values": {"mean_charges_e": {"La": 1.03, "Rh": -1.57, "Ga": -1.53}, "charges_of_unlike_sites_e": {"La1": 0.9, "La2": 1.01, "La3": 1.19}, "mean_basin_volumes_Å3": {"La": 28.1, "Rh": 28.3, "Ga": 32.4}}, "structure": {"cell": {"a": 14.794, "b": 4.542, "c": 10.199, "beta": 122.2}, "sites": [["La", "4i", 0.095, 0, 0.4416], ["La", "4i", 0.3364, 0, 0.1794], ["La", "4i", 0.3678, 0, 0.8071], ["Rh", "4i", 0.2753, 0, 0.4204], ["Ga", "4i", 0.0655, 0, 0.931]], "relaxed_in": "r²SCAN", "starting_structure": "a calculated one from the Alexandria database"}, "ground_state": {"method": "r²SCAN", "program": "our DFT code", "energy_above_hull_meV_per_atom": 78, "magnetic_order": "ferrimagnetic", "kind_of_order_is_decided_in_this_method": false}, "notes_on_the_results": {"notes": ["The remaining notes are on the crystal's structure and ground state.", "The magnetic order is undecided, since a rougher run with opposed spins, which are slight within the atomic spheres, ended near or below parallel spins and wasn't followed up. DFT often gives a metal weak moments that the real one lacks, so this one's may not be real."]}, "run_times": {"this_property": ["Our DFT code, r²SCAN single point with Bader charges, 2 runs (10 atoms, 300 k-points, spin-polarised): 2.1 to 2.5 min each on 16 vCPUs (Intel Xeon)."]}}